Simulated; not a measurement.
{"formula": "Sr2MgS3", "space_group": "Pnma", "property": "electric field gradients and quadrupole couplings", "method": {"name": "r²SCAN", "program": "dft", "known_error": "In our tests on 74 crystals, 83 quadrupole couplings of various elements lay typically 10% from the measured ones, and within 25% four times in five, though small ones can be far off."}, "notes": ["The gradients are for atoms at rest. Vzz is the tensor's principal value of largest size. A coupling is the size of eQVzz/h, for the isotope's tabulated quadrupole moment Q (Stone, IAEA, INDC(NDS)-0833, 2021). A site's number counts its element's sites in the structure's order.", "The remaining notes are on the crystal's structure and ground state.", "The gap in r²SCAN is typically 20 to 30% too narrow, by our tests."], "structure": {"cell": {"a": 8.663, "b": 4.122, "c": 16.564}, "sites": [["Sr", "4c", 0.0934, 0.25, 0.2178], ["Sr", "4c", 0.2161, 0.25, 0.9516], ["Mg", "4c", 0.1081, 0.25, 0.6247], ["S", "4c", 0.0357, 0.25, 0.4031], ["S", "4c", 0.1648, 0.25, 0.7695], ["S", "4c", 0.3679, 0.25, 0.5723]], "relaxed_in": "r²SCAN", "starting_structure": "a calculated one from the Open Quantum Materials Database"}, "values": {"sites": {"Sr1": {"Vzz_1e21_V_per_m2": -2.22, "asymmetry": 0.67, "isotope": "87Sr", "quadrupole_coupling_size_MHz": 16.4, "highest_NQR_line_MHz": 2.63}, "Sr2": {"Vzz_1e21_V_per_m2": -3.76, "asymmetry": 0.47, "isotope": "87Sr", "quadrupole_coupling_size_MHz": 27.7, "highest_NQR_line_MHz": 4.53}, "Mg": {"Vzz_1e21_V_per_m2": 0.45, "asymmetry": 0.54, "Vzz_axis": "towards a neighbouring S", "isotope": "25Mg", "quadrupole_coupling_size_MHz": 2.17, "highest_NQR_line_MHz": 0.619}, "S1": {"Vzz_1e21_V_per_m2": -3.04, "asymmetry": 0.74, "isotope": "33S", "quadrupole_coupling_size_MHz": 5.11, "highest_NQR_line_MHz": 2.77}, "S2": {"Vzz_1e21_V_per_m2": 1.63, "asymmetry": 0.48, "isotope": "33S", "quadrupole_coupling_size_MHz": 2.74, "highest_NQR_line_MHz": 1.42}, "S3": {"Vzz_1e21_V_per_m2": 1.38, "asymmetry": 0.5, "isotope": "33S", "quadrupole_coupling_size_MHz": 2.31, "highest_NQR_line_MHz": 1.2}}}, "ground_state": {"method": "r²SCAN", "program": "dft", "energy_above_hull_meV_per_atom": 58, "magnetic_order": "none"}, "run_times": {"this_property": ["r²SCAN single point with electric field gradients (24 atoms, 80 k-points): 11 s on 16 vCPUs (AMD EPYC)."]}}